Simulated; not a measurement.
{"formula": "Zr2CuZn3", "space_group": "P6_3/mmc", "property": "orbital make-up of the electronic states", "method": {"name": "r²SCAN, with Löwdin's projections of the states", "program": "our DFT code", "known_error": "In our tests on 61 crystals, our DFT code and VASP agreed within 0.05 eV on a centre and 1 point on a share nine times in ten, but another choice of orbitals often changes a share by 10 to 60% of itself, and typically moves a centre by 0.1 eV, or by 0.3 for an early metal's d and 0.7 for a metal's p."}, "notes": ["Our DFT code projects the states on free atoms' orbitals, made orthogonal by Löwdin's method, and our own script averages over energy, so counts and shares are approximate.", "A shell's centre is the mean energy of the middle 80% of its filled states, over all its element's atoms, and its marks are the means around their 10% and 90% points. Its count includes its share of the bonds, so a formally empty shell has one too.", "In our tests against measurement (in arXiv:1505.05245 and arXiv:2007.11150), r²SCAN put the d states of Zn and Cd 1.6 to 3.2 eV too high.", "Energies are from the Fermi level, and states are counted down to −12 eV, or −17 for Zr 4d and Zn 3d. A shell may have gaps between its marks, so its centre is a mean and needn't be a level. Weight in a distant band can pull a mark far out, and the centre too.", "Densities of states are of both spins, and are converged to about 5%, except beside narrow peaks and in dips. Those at the Fermi level are averaged over about 0.1 eV, so beside a steep edge they take in its tail.", "The rest of the states lies in shells that aren't named, such as most elements' outer s, or in no orbital, as between the atoms. Most metals' empty p shells aren't projected on, so their neighbours' counts and shares take in part of that weight.", "The remaining notes are on the crystal's structure and ground state.", "r²SCAN can give a metal moments that are too large, or that the real one lacks, and can choose the wrong order."], "values": {"filled_shells": {"Zr 4d": {"electrons_per_atom": 3.5, "centre_eV": -1.57, "lower_mark_eV": -5.1, "upper_mark_eV": -0.3}, "Cu 3d": {"electrons_per_atom": 9.7, "centre_eV": -3.17, "lower_mark_eV": -3.8, "upper_mark_eV": -2.4}, "Zn 3d": {"electrons_per_atom": 9.9, "centre_eV": -7.3, "lower_mark_eV": -7.8, "upper_mark_eV": -6.9}}, "states_at_the_fermi_level_per_eV_per_atom": 0.45, "mean_states_per_eV_per_atom_in_ranges_from_the_fermi_level": {"−1.5 to 0 eV": 0.71, "−0.3 to 0 eV": 0.52, "0 to 0.3 eV": 0.46, "0 to 1.5 eV": 0.48}, "shares_at_the_fermi_level_percent": {"Zr 4d": 60, "Cu 3d": 5, "Zn 3d": 1, "the rest": 34}, "states_at_the_fermi_level_per_eV_per_atom_of_its_element": {"Zr 4d": 0.81, "Cu 3d": 0.13, "Zn 3d": 0.013}}, "structure": {"cell": {"a": 5.19, "c": 8.33}, "sites": [["Zr", "4f", "1/3", "2/3", 0.063], ["Cu", "2a", 0, 0, 0], ["Zn", "6h", 0.8327, 0.6654, 0.25]], "relaxed_in": "r²SCAN", "starting_structure": "a calculated one from the Alexandria database"}, "ground_state": {"method": "r²SCAN", "program": "our DFT code", "energy_above_hull_meV_per_atom": 21, "magnetic_order": "ferromagnetic"}, "notes_on_the_results": {"notes": ["Within 1.5 eV of the Fermi level the density of states, per eV and atom and averaged over about 0.1 eV, is highest (1.00) at −0.45 eV. It stays above half of that from −1.38 to −0.12 eV. Within 1.5 eV of the Fermi level it is lowest (0.26) at +1.40 eV."]}, "run_times": {"this_property": ["Our DFT code, r²SCAN single point with density of states (12 atoms, 320 k-points, 1,800-point k-mesh for the density of states, spin-polarised): 46 s on 16 vCPUs (AMD EPYC)."]}}